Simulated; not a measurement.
{"formula": "CsBiNb2O7", "space_group": "Pmc2_1", "property": "electric field gradients and quadrupole couplings", "method": {"name": "r²SCAN", "program": "dft", "known_error": "In our tests on 74 crystals, 83 quadrupole couplings of various elements lay typically 10% from the measured ones, and within 25% four times in five, though small ones can be far off."}, "notes": ["The gradients are for atoms at rest. Vzz is the tensor's principal value of largest size. A coupling is the size of eQVzz/h, for the isotope's tabulated quadrupole moment Q (Stone, IAEA, INDC(NDS)-0833, 2021, and for Bi arXiv:2503.19488). A site's number counts its element's sites in the structure's order. The gradients are calculated with harder PAW data than usual, which can change the gradients at elements other than Bi by about a tenth.", "Spin–orbit coupling is left out, which can move the gradients at and beside Bi. In our tests it moved some heavy elements' by next to nothing, and Bi's in Bi₂Se₃ by over half."], "caution": "Some of these results are doubtful; see the notes after them.", "values": {"sites": {"Cs": {"Vzz_1e21_V_per_m2": -1.41, "asymmetry": 0.21, "isotope": "133Cs", "quadrupole_coupling_size_MHz": 0.117, "highest_NQR_line_MHz": 0.025}, "Bi": {"Vzz_1e21_V_per_m2": 35.4, "asymmetry": 0.97, "Vzz_axis": "along a", "isotope": "209Bi", "quadrupole_coupling_size_MHz": 361, "highest_NQR_line_MHz": 55.4}, "Nb": {"Vzz_1e21_V_per_m2": 3.36, "asymmetry": 0.45, "isotope": "93Nb", "quadrupole_coupling_size_MHz": 26.0, "highest_NQR_line_MHz": 4.26}, "O1": {"Vzz_1e21_V_per_m2": 4.5, "asymmetry": 0.65, "isotope": "17O", "quadrupole_coupling_size_MHz": 2.79, "highest_NQR_line_MHz": 0.781}, "O2": {"Vzz_1e21_V_per_m2": -3.1, "asymmetry": 0.1, "isotope": "17O", "quadrupole_coupling_size_MHz": 1.92, "highest_NQR_line_MHz": 0.574}, "O3": {"Vzz_1e21_V_per_m2": -2.97, "asymmetry": 0.53, "isotope": "17O", "quadrupole_coupling_size_MHz": 1.84, "highest_NQR_line_MHz": 0.526}, "O4": {"Vzz_1e21_V_per_m2": 2.29, "asymmetry": 0.55, "isotope": "17O", "quadrupole_coupling_size_MHz": 1.42, "highest_NQR_line_MHz": 0.403}}}, "structure": {"cell": {"a": 11.539, "b": 5.417, "c": 5.495}, "sites": [["Cs", "2a", 0, 0.2426, 0], ["Bi", "2b", 0.5, 0.223, 0.0585], ["Nb", "4c", 0.2932, 0.2543, 0.4933], ["O", "2b", 0.5, 0.1773, 0.4547], ["O", "4c", 0.1409, 0.2752, 0.4968], ["O", "4c", 0.3169, 0.0547, 0.1737], ["O", "4c", 0.3409, 0.4664, 0.7626]], "relaxed_in": "r²SCAN", "starting_structure": "a calculated one from the Materials Project"}, "ground_state": {"method": "r²SCAN", "program": "dft", "energy_above_hull_meV_per_atom": 0, "magnetic_order": "none"}, "notes_on_the_results": {"notes": ["By Löwdin's projections, Bi's p orbital along the axis of Vzz holds 0.47 electrons, and the two across it 0.56 each on average. These counts move charge from anions to cations, so they compare only between sites with like neighbours, and to about 0.03 electron. In our tests an imbalance of under 0.2 electron followed the gradient poorly.", "Where the asymmetry is near 1, Vzz's sign and axis say little.", "The remaining notes are on the crystal's structure and ground state.", "Without spin–orbit coupling, a wide gap in r²SCAN of an oxide of Bi is typically within about 10% of the measured edge of absorption."]}, "run_times": {"this_property": ["r²SCAN single point with electric field gradients (22 atoms, 144 k-points, 800 eV cutoff): 47 s on 16 vCPUs (AMD EPYC).", "r²SCAN single point (22 atoms, 144 k-points): 23 s on 16 vCPUs (AMD EPYC).", "Together these used 19 vCPU-minutes."]}}